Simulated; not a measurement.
{"series": "The resistance of grain boundaries in WC (WC type): twins by 180° on planes through [1-100]", "what_changes": "twice the plane's angle to (0001). A member keeps its usual name, which may be another description of the same boundary.", "about": "These values are gathered from the members' own records, and the series may have further members that aren't given here. A pair of members is compared in the methods that have both. The methods disagree on it if two put it in opposite orders, each by more than any stated margin, and it's otherwise too close to tell if one is within that margin. Signs are counted likewise. A percentage is null where the mean size is within the margin. Agreement between methods doesn't show that they're right.", "quantities": [{"quantity": "the specific resistance at 300 K, in fΩ m²", "methods_and_checks": ["Landauer transmission from plane-wave DFT, in r²SCAN, PBEsol, LAK (the meta-GGA of Lebeda, Aschebrock and Kümmel) and PBEsol+SOC (with spin–orbit coupling), across one flat, ordered boundary that r²SCAN relaxed from potentials' proposals. The resistance leaves out the perfect crystals' ballistic one. We found no usable measurement of the resistance of a boundary or fault in such a compound. On elemental metals' clean boundaries this method missed its lab check, as in earlier studies, since real polycrystals resisted up to several times as much."], "members": [{"member": "(11-25) twin boundary, at 43°", "r²SCAN": 6.72, "PBEsol": 6.32, "LAK": 7.23, "PBEsol+SOC": 7.39}, {"member": "(11-24) twin boundary, at 52°", "note": "Few or none of the search's random starts led straight to this form, so a lower one may well exist.", "r²SCAN": 8.25, "PBEsol": 7.44, "LAK": 9.66, "PBEsol+SOC": 8.23}, {"member": "(11-23) twin boundary, at 66°", "r²SCAN": 10.7, "PBEsol": 8.93, "LAK": 13.5, "PBEsol+SOC": 9.06}, {"member": "(11-22) twin boundary, at 89°", "r²SCAN": 5.04, "PBEsol": 4.7, "LAK": 5.83, "PBEsol+SOC": 5.7}, {"member": "(22-43) twin boundary, at 105°", "r²SCAN": 8.94, "PBEsol": 7.49, "LAK": 10.2, "PBEsol+SOC": 7.82}, {"member": "(11-21) twin boundary, at 126°", "r²SCAN": 4.76, "PBEsol": 4.39, "LAK": 5.41, "PBEsol+SOC": 5.2}, {"member": "(33-62) twin boundary, at 142°", "r²SCAN": 13.3, "PBEsol": 11.2, "LAK": 17.3, "PBEsol+SOC": 11.2}, {"member": "(22-41) twin boundary, at 151°", "r²SCAN": 13.9, "PBEsol": 12.0, "LAK": 16.0, "PBEsol+SOC": 11.4}, {"member": "(33-61) twin boundary, at 161°", "r²SCAN": 10.5, "PBEsol": 9.47, "LAK": 11.0, "PBEsol+SOC": 9.98}, {"member": "(11-20) twin boundary, at 180°", "r²SCAN": 12.9, "PBEsol": 12.8, "LAK": 12.4, "PBEsol+SOC": 17.3}], "agreement": {"margin": 0.02, "all methods": {"on_each_member's_sign": {"agree": 10, "disagree": 0}, "on_each_pair's_order": {"agree": 39, "disagree": 6}}, "PBEsol against r²SCAN": {"on_each_member's_sign": {"agree": 10, "disagree": 0}, "on_each_pair's_order": {"agree": 42, "disagree": 3}, "mean_difference": -1.03, "mean_absolute_difference_as_percent_of_the_mean_size": 10.8, "mean_absolute_difference_in_changes_between_members_as_percent_of_their_mean_size": 21.8}, "LAK against r²SCAN": {"on_each_member's_sign": {"agree": 10, "disagree": 0}, "on_each_pair's_order": {"agree": 43, "disagree": 2}, "mean_difference": 1.35, "mean_absolute_difference_as_percent_of_the_mean_size": 15.3, "mean_absolute_difference_in_changes_between_members_as_percent_of_their_mean_size": 37.4}, "PBEsol+SOC against r²SCAN": {"on_each_member's_sign": {"agree": 10, "disagree": 0}, "on_each_pair's_order": {"agree": 41, "disagree": 4}, "mean_difference": -0.173, "mean_absolute_difference_as_percent_of_the_mean_size": 14.8, "mean_absolute_difference_in_changes_between_members_as_percent_of_their_mean_size": 54.6}}}]}